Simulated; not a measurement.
{"formula": "Al4C3", "space_group": "R-3m", "property": "point defect", "of": {"defect": "interstitial C"}, "method": {"name": "r²SCAN supercell at one k-point, searched from several starting structures in PBEsol, corrected for its size, and set against HSE06's band edges", "program": "VASP 6.6.1, with our DFT code for the band edges and the permittivity, and pydefect 0.10.1 for the correction", "known_error": "This sort of defect wasn't checked systematically, but donors' levels deeper than 0.1 eV were 0.4 eV from measured ones on average, and anion vacancies' 0.6 eV; formation energies were 0.5 eV off for Schottky and Frenkel pairs, nearly all in halides, and a like calculation of neutral oxygen vacancies was 0.8 eV off."}, "notes": ["Charges from +4 to −2 were calculated, in a supercell of 63 atoms whose images lie 9.8 Å apart. There, at one k-point, VASP relaxed 31 defect structures with PBEsol, and then, with r²SCAN, the best at each charge that the defect held. A relaxation stops, often at its first step in the second functional, once it is predicted to gain under 4 meV more in the first or 8 meV in the second, and that gain is counted. One that runs out of steps may have up to 50 meV left. The size correction (after Kumagai and Oba) uses a static permittivity of 15.3 to 17.1 by axis.", "Aligned by the mean electrostatic potential, HSE06's valence-band top lies 0.50 eV below r²SCAN's, and its conduction-band bottom 0.04 eV below r²SCAN's, whose gap is 1.70 eV with the supercell's settings. Unless it is said below, a deep level stays put while those edges move, so its depth changes by that edge's shift.", "The remaining notes are on the crystal's structure and ground state.", "The gap in r²SCAN is typically 20 to 30% too narrow, by our tests."], "caution": "Some of these results are doubtful; see the notes after them.", "values": {"host_band_gap_eV": 2.16, "stable_charges": [4, 2, 1, 0, -1, -2], "transition_levels": [{"charges": "+4/+2", "above_valence_band_eV": 0.08, "below_conduction_band_eV": 2.08}, {"charges": "+2/+1", "above_valence_band_eV": 0.34, "below_conduction_band_eV": 1.82}, {"charges": "+1/0", "above_valence_band_eV": 0.92, "below_conduction_band_eV": 1.24}, {"charges": "0/-1", "above_valence_band_eV": 1.43, "below_conduction_band_eV": 0.73}, {"charges": "-1/-2", "above_valence_band_eV": 1.59, "below_conduction_band_eV": 0.57}], "formation_energy_with_fermi_level_at_valence_band_top_eV": {"+4": 2.18, "+3": 2.55, "+2": 2.34, "+1": 2.68, "0": 3.6, "-1": 5.03, "-2": 6.62}, "formation_energy_with_fermi_level_in_mid_gap_eV": 3.6, "growth_for_these_energies": {"favours_the_defect": "most", "chemical_potentials_from_elements_at_0_K_eV": {"C": 0.0}, "in_equilibrium_with": ["elemental C"]}, "opposite_growth": {"chemical_potentials_from_elements_at_0_K_eV": {"C": -0.51}, "in_equilibrium_with": ["elemental Al"], "adds_to_formation_energy_eV": 0.51}, "unpaired_electrons": {"+4": 0, "+2": 0, "+1": 1, "0": 0, "-1": 1, "-2": 0}, "capture_of_a_carrier": {"charge_before": 1, "captures": "electron", "zero_phonon_line_eV": 1.24, "relaxation_energy_eV": 0.48, "mean_phonon_energy_meV": 106, "huang_rhys_factor": 4.5, "classical_barrier_to_nonradiative_capture_eV": 0.3, "emission_peak_if_radiative_eV": 0.76, "emission_width_at_300_K_eV": 0.54}}, "structure": {"cell": {"a": 3.337, "c": 24.948}, "sites": [["Al", "6c", 0, 0, 0.1301], ["Al", "6c", 0, 0, 0.2935], ["C", "3a", 0, 0, 0], ["C", "6c", 0, 0, 0.2168]], "relaxed_in": "r²SCAN", "starting_structure": "a measured one from the Crystallography Open Database"}, "ground_state": {"method": "r²SCAN", "program": "our DFT code", "energy_above_hull_meV_per_atom": 0, "magnetic_order": "none"}, "notes_on_the_results": {"notes": ["The level (+4/+2) takes more than one electron at once (negative U), and there the charge +3 lies 0.29 eV higher.", "At a charge of +2, it has 1 C at 1.27 Å. At a charge of +1, with one unpaired electron and 51% of the atoms' spin on two C, it has 1 C at 1.34 Å. At a charge of +4, it has 3 C at 1.53 Å. At a charge of 0, it has 1 C at 1.40 Å. At a charge of −1, with one unpaired electron and 57% of the atoms' spin on two C, it has 1 C at 1.48 Å, and one C atom has moved 0.7 Å away from it.", "At a charge of +1 the defect can capture an electron from the conduction-band bottom, which frees 1.24 eV. The atoms then move, by 0.8 amu^½ Å in mass-weighted distance, and give 0.48 eV to phonons, so the emission peaks at 0.76 eV. Of that relaxation, 0.18 eV is the correction for the cell's size, mostly for the ions' polarisation beyond it. The motion and its forces are only those within the cell. By the forces that set off that motion, the phonons' mean energy is 106 meV, and so the Huang–Rhys factor is 4.5. That makes the band 0.53 eV wide at half its height in the cold, and 0.54 eV at 300 K. The two states' parabolas cross 0.30 eV up, which is the classical barrier to capture without light. Any error in HSE06's gap passes into these energies. Stiff modes rule the phonons' mean energy, so the Huang–Rhys factor is a lower bound. In our tests in GaN, this method's emission peaks were 0.15 to 0.9 eV too low.", "So near the valence-band top, and at so high a charge, (+4/+2) may not lie in the gap at all, given the error of the correction for the cell's size.", "The size correction reaches 2.7 eV, so the energy at a charge of +4 and +3 is less sure. The level (+4/+2) lies inside r²SCAN's own valence band, and would leave the gap if it moved with that edge to HSE06's. The level (+2/+1) lies inside r²SCAN's own valence band, and would leave the gap if it moved with that edge to HSE06's. The level (+4/+2) lies so near the valence-band top that the charge +4 may not be stable. The charge −1 is stable by only 0.08 eV, which is within this method's error, so it may not be stable at all. Its structure at a charge of −2 isn't described here, and may differ by bonds that are broken or made. Each charge's spin was chosen in PBEsol, at a k-point that splits degenerate levels, so a higher one may be the true one. Only a few of its possible places were calculated, so a lower one may have been missed. Only the nearest neighbours are listed, so longer bonds may be left out."]}, "run_times": {"this_property": ["Our DFT code, r²SCAN single point (7 atoms, 121 k-points): 3 s on 4 vCPUs (AMD EPYC).", "Our DFT code, HSE06 single point with band energies (7 atoms, 121 k-points, bands at 3 k-points): 17 s on 16 vCPUs (AMD EPYC).", "Our DFT code, r²SCAN single point with band energies (7 atoms, 432 k-points, bands at 4 k-points): 2 s on 4 vCPUs (AMD EPYC).", "Our DFT code, r²SCAN DFPT Γ-point phonons, permittivity and Born charges with their ground state (7 atoms, 256 k-points, 256-point k-mesh for the field's response in a reduced basis): 94 s on 16 vCPUs (Intel Xeon).", "pydefect, finite-size charge corrections, 31 runs: 2 to 3 s each on 4 vCPUs, summing to 64 s.", "Its runs, timed or not, include those on the perfect crystal, and any on an element, but not those behind its hull of competing phases."]}}